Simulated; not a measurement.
{"formula": "ZnO", "space_group": "P4_2/mnm", "property": "effective masses", "method": {"name": "r²SCAN without spin–orbit coupling or phonons, as the bare bands' conductivity masses, averaged over each edge's carriers at 300 K", "program": "The DFT code and BoltzTraP2 26.3.1"}, "notes": ["A carrier's mass is the harmonic mean over directions.", "The distance to the next band is the least at one k-point, among the states within 0.1 eV of the edge.", "The remaining notes are on the crystal's structure and ground state.", "The gap of an oxide of Zn, Cd, In or tetravalent Sn in r²SCAN is often half the real one."], "caution": "Some of these results are doubtful; see the notes after them.", "values": {"electron_mass_mₑ": 0.22, "electron_masses_by_direction_mₑ": {"in the ab plane": 0.23, "along c": 0.2}, "electron_density_of_states_mass_mₑ": 0.21, "effective_density_of_conduction_states_at_300_K_per_cm3": 2.4e+18, "conduction_bottom_at": "Γ", "distance_to_the_next_conduction_band_eV": 4.5, "hole_mass_mₑ": 1.0, "hole_masses_by_direction_mₑ": {"in the ab plane": 2.6, "along c": 0.46}, "hole_density_of_states_mass_mₑ": 1.4, "effective_density_of_valence_states_at_300_K_per_cm3": 4e+19, "valence_top_at": "Γ", "distance_to_the_next_valence_band_eV": 0.12}, "measured": ["Measured on ZnO (phase not stated): electron mass 0.27 m_e (4 K).", "Measured on ZnO (P63mc): electron mass 0.28 m_e (single crystal, in the basal plane, bare mass, magnetic field parallel to c, cyclotron resonance).", "Measured on ZnO (wurtzite, P63mc): electron mass 0.28 m_e (along c, 300 K).", "Measured on ZnO (hexagonal, P63mc): electron mass 0.27 m_e (300 K).", "Measured on ZnO (phase not stated): electron mass 0.24 m_e (single crystal, bare mass, magnetic field perpendicular to c, cyclotron resonance).", "Measured on ZnO (wurtzite, P63mc): hole mass 0.59 m_e (single value).", "Measured on ZnO (wurtzite, P63mc): hole mass 0.59 m_e (in the basal plane, A valence band).", "Measured on ZnO (wurtzite, P63mc): hole mass 0.59 m_e (along c, 300 K).", "Measured on ZnO (P63mc): hole mass 0.59 m_e (overall value).", "Measured on ZnO (P63mc): hole mass 0.59 m_e (in the basal plane, polaron mass).", "Measured on ZnO (wurtzite, P63mc): hole mass 0.59 m_e (along c, A valence band).", "Measured on ZnO (wurtzite, P63mc): hole mass 0.59 m_e (in the basal plane, B valence band)."], "structure": {"cell": {"a": 5.513, "c": 3.249}, "sites": [["Zn", "4f", 0.1817, 0.1817, 0], ["O", "4g", 0.1826, 0.8174, 0]], "relaxed_in": "r²SCAN", "starting_structure": "a calculated one from the Open Quantum Materials Database"}, "ground_state": {"method": "r²SCAN", "program": "dft", "energy_above_hull_meV_per_atom": 33, "magnetic_order": "none"}, "notes_on_the_results": {"notes": ["The gap of these bands, 1.21 eV, is well under HSE06's with spin–orbit coupling, 2.52, so a light band's mass is probably too light.", "The remaining notes are on the crystal's structure and ground state.", "The crystal lies 33 meV per atom above another structure of this formula, a measured one (COD 2300450) in space group P6_3mc."], "on_the_method": {"known_error": "These bands' gap is far from HSE06's, which our tests don't cover, and a light band's mass can then be off by a factor of two or more."}}, "run_times": {"this_property": ["r²SCAN single point with band energies, 4 runs (8 atoms, 80 k-points): from 7 s (bands at 54 k-points) to 8 s (bands at 76 k-points) on 4 vCPUs (AMD EPYC), summing to 31 s.", "r²SCAN single point with band energies, 2 runs (8 atoms, 80 k-points, bands at 320 k-points): 7 s each on 16 vCPUs (AMD EPYC).", "BoltzTraP2, band interpolation and Boltzmann transport (8 atoms, 4 bands, 259 irreducible k-points): 16 s on 4 vCPUs (AMD EPYC).", "Together these used 6.9 vCPU-minutes."]}}